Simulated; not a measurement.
{"formula": "CuIr2O6", "space_group": "P321", "property": "relaxed structure and formation energy", "method": {"name": "r²SCAN+U (U = 3 eV on Cu)", "program": "Our DFT code, and our DFT code for spin–orbit coupling, in r²SCAN's locally collinear form", "known_error": "On oxides, oxysalts and halides of mono- and divalent Cu in our tests, each left out of the fit of its elements' energies, it missed measured formation enthalpies by 0.02 eV per atom on average. Its competing phases and elements may have used any of our builds. Put on one zero, their energies agreed within 0.13 meV per atom in nine of ten, but about one magnetic run in fifty ended in another state."}, "notes": ["A learned potential took the relaxation's first steps, and DFT finished it. No distortion of lower symmetry was looked for, except any that an order of spins or orbitals brings, so the crystal may be unstable against one.", "The values with spin–orbit coupling rest on a further run, with no atom moved and the spins started along c. All the others leave it out. In our tests on six compounds, our DFT code and VASP differed by 0.01 eV per atom on average in the coupling's effect on the formation energy.", "The hull is built from a list of measured and predicted phases of these elements, in the same method. Most of those were relaxed by a learned potential and then loosely by DFT, which in a few left the potential's cell as it was.", "The energies of the metals with a U, and of O₂, F₂ and Cl₂, each have a shift that is fitted to measured formation enthalpies.", "The states at the Fermi level are averaged over about 0.1 eV.", "A label such as Cu1 counts that element's sites, in the structure's order.", "The formation energy is relative to Cu's fitted energy, fcc Ir and O₂'s fitted energy.", "The magnetic orders were compared without spin–orbit coupling, which is strong on Ir, and can change which is lowest.", "r²SCAN+U can choose the wrong magnetic order, or give one to a crystal that really has none."], "caution": "Some of these results are doubtful; see the notes after them.", "structure": {"cell": {"a": 8.596, "c": 4.263}, "sites": [["Cu", "1a", 0, 0, 0], ["Cu", "2d", "1/3", "2/3", 0.4969], ["Ir", "3e", 0.3462, 0, 0], ["Ir", "3f", 0.6798, 0, 0.5], ["O", "6g", 0.1051, 0.2234, 0.2415], ["O", "6g", 0.11, 0.5688, 0.25], ["O", "6g", 0.215, 0.4424, 0.7416]], "relaxed_in": "r²SCAN+U (U = 3 eV on Cu)", "before_relaxation": {"source": "a calculated one from the Alexandria database", "space_group": "P321", "cell": {"a": 8.681, "c": 4.315}, "sites": [["Cu", "1a", 0, 0, 0], ["Cu", "2d", "1/3", "2/3", 0.4997], ["Ir", "3e", 0.3471, 0, 0], ["Ir", "3f", 0.6804, 0, 0.5], ["O", "6g", 0.105, 0.2241, 0.2419], ["O", "6g", 0.1092, 0.5662, 0.2534], ["O", "6g", 0.2192, 0.4433, 0.7467]]}}, "values": {"formation_energy_eV_per_atom": -0.83, "energy_above_hull_meV_per_atom": 71, "band_gap_eV": 0.0, "states_at_fermi_level_per_eV_per_atom": 0.58, "unenhanced_sommerfeld_coefficient_mJ_per_K2_per_mol_of_atoms": 1.37, "density_g_per_cm3": 9.93, "volume_Å3_per_atom": 10.1, "magnetic_order": "ferrimagnetic", "kind_of_order_is_decided_in_this_method": false, "net_moment_μB_per_formula_unit": 2.37, "formation_energy_with_spin_orbit_eV_per_atom": -0.855, "band_gap_with_spin_orbit_eV": 0.0, "states_at_fermi_level_with_spin_orbit_per_eV_per_atom": 0.59, "dimensions_of_bonding": 3, "is_polar": false, "nearest_neighbours_Å": {"Ir–O": 1.95, "Cu–O": 1.96}, "neighbours": {"Cu1 and Cu2": "6 O at 1.96 to 1.97 Å [CuO₆ octahedron, angles 83 to 95°]", "Ir1 and Ir2": "6 O at 1.95 to 1.99 Å [IrO₆ octahedron, angles 81 to 97°]", "O1, O2 and O3": "2 Ir at 1.95 to 1.99 Å and 1 Cu at 1.96 to 1.97 Å"}, "shortest_distances_of_other_pairs_Å": {"Cu–Ir": 2.92, "Ir–Ir": 3.57}, "lowest_mixture_of_other_formulas": [{"formula": "IrO2", "space_group": "P4_2/mnm", "share_of_atoms": 0.667, "formation_energy_eV_per_atom": -1.048, "structure_is_from": "the Materials Project"}, {"formula": "CuO", "space_group": "C2/c", "share_of_atoms": 0.222, "formation_energy_eV_per_atom": -0.813, "structure_is_from": "the Materials Project"}, {"formula": "O2", "share_of_atoms": 0.111}], "energy_above_that_mixture_meV_per_atom": 49}, "notes_on_the_results": {"notes": ["Through its 6 O, each Cu shares edges with 3 Ir, and corners with 6 Ir. Through its 6 O, Ir1 shares an edge with 1 Cu, and corners with 4 Cu and 6 Ir (Ir–O–Ir 131°). Through its 6 O, Ir2 shares edges with 2 Cu, and corners with 2 Cu and 6 Ir (Ir–O–Ir 131°).", "The crystal lies 71 meV per atom above another structure of this formula, one built by analogy with a form of CuSb₂O₆, in space group P4_2/mnm. That structure has a formation energy of −0.901 eV per atom and 10.4 Å³ per atom, and is listed with 18 atoms in its primitive cell. On its own mesh of k-points, that structure's gap is zero in r²SCAN+U (a full calculation may find another magnetic order, and a gap that differs by about 1 eV).", "The magnetic order is undecided, since the lowest states are too close to rank with confidence.", "In its magnetic order, a distortion shifts atoms by up to 0.01 Å, which is averaged out in the structure that is given.", "Occupations of the d shells' natural orbitals, out of 1 for each spin, with U = 3 eV on Cu: Cu1, majority 0.99 × 3, 0.98 × 2 and minority 0.99 × 3, 0.62 × 2; Cu2, majority 0.99 × 3, 0.98 × 2 and minority 0.99 × 3, 0.64 × 2.", "The electrons with a U may settle in several states, and this is the lowest that a search found in this cell.", "The crystal comes out as a metal with its U, which suits insulators: a U favours moments, and an order of charges or orbitals that would open a gap can be missed.", "That build's U acts on slightly different orbitals, and its runs started from the ground state's moments, but not from its filling of the orbitals. The run with the coupling was started afresh, and also from larger moments. The starts ended within 0.1 meV per atom of each other, and the first is given. Of the runs with and without the coupling, our DFT code warned, as it usually does for a metal with a U, that a state with another order of spins, orbitals or charges may be lower and have a gap.", "With spin–orbit coupling, Ir's spin density can point many ways within each atom, and r²SCAN has no unique form for that. The run with it takes the locally collinear form, which follows the spin's direction at each point. The gap and Ir's spin can depend strongly on that choice, and on the code. The projected form, which is our DFT code's default and takes only the spin along one axis, tends to give narrower gaps, and the multicollinear form wider ones. None is known to be the most accurate. We haven't tested this form's energies or densities of states against another code."]}, "run_times": {"relaxation_and_ground_state": ["The learned potential PET-MAD, first guess at the structure, which DFT may not use (27 atoms): 16 s on 4 vCPUs (AMD EPYC).", "Our DFT code, r²SCAN+U single point, 13 runs (27 atoms): from 21 s to 2.8 min (both of those: 36 k-points, spin-polarised) on 4 vCPUs, summing to 12 min.", "Our DFT code, r²SCAN+U single point, 50 runs (spin-polarised): from 13 s (27 atoms, 128 k-points, light settings) to 10 min (108 atoms, 144 k-points) on 16 vCPUs, summing to 61 min.", "Our DFT code, r²SCAN+U search for the lowest filling of the orbitals, 2 runs (27 atoms, 16 k-points, spin-polarised, light settings): 45 s to 26 min each on 4 vCPUs (AMD EPYC).", "Our DFT code, r²SCAN+U relaxation (27 atoms, 180 k-points, spin-polarised, 5 steps): 1.9 min on 4 vCPUs (Intel Xeon 6975P-C).", "Our DFT code, r²SCAN+U relaxation, 4 runs (spin-polarised): from 46 s (27 atoms, 180 k-points, 4 steps) to 5.8 min (108 atoms, 40 k-points, 6 steps) on 16 vCPUs (AMD EPYC), summing to 13 min.", "Our DFT code, r²SCAN+U single point, 9 runs (27 atoms, 128 k-points, spin-polarised, light settings): 60 s to 7.2 min each on 16 vCPUs (AMD EPYC), summing to 39 min.", "Our DFT code, r²SCAN+U single point, 11 runs (spin-polarised, light settings): from 4.5 min (27 atoms, 128 k-points) to 4.1 h (108 atoms, 32 k-points) on 32 vCPUs, summing to 5.2 h.", "Our DFT code, r²SCAN+U single point, with its SCF unconverged (108 atoms, 32 k-points, spin-polarised, light settings): 91 min on 16 vCPUs (AMD EPYC).", "Our DFT code, r²SCAN+U single point with band energies (27 atoms, 576 k-points, bands at 178 k-points, spin-polarised): 2.9 min on 16 vCPUs (Intel Xeon).", "Our DFT code, r²SCAN+U single point (27 atoms, 81 k-points, with the density of states on a finer mesh, spin-polarised): 90 s on 16 vCPUs (Intel Xeon).", "Our DFT code, r²SCAN+U+SOC single point, 2 runs (27 atoms, 81 k-points, with the density of states on a finer mesh): 14 to 17 min each on 16 vCPUs (Intel Xeon).", "Together these used 233 vCPU-hours."]}}